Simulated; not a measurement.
{"formula": "ZrO2", "space_group": "P4_2/nmc", "property": "core-level shift in X-ray photoemission", "of": {"line": "Zr 3d", "reference": "zirconium, in space group 194"}, "method": {"name": "r²SCAN without spin–orbit coupling, with a core electron taken out of one atom in a supercell of 48 atoms, and the valence electrons relaxed (ΔSCF). Our own script subtracts the reference crystal's result", "program": "VASP 6.6.1, with our DFT code and pydefect 0.10.1 for a charged supercell's images", "known_error": "In our tests on 16 lines of oxides with a gap, 11 shifts were 0.4 to 1.5 eV above the measured ones, by 1.1 on average, and the others, which were Ti's and those of the narrow-gap Bi₂O₂Se, were up to 0.8 below them."}, "notes": ["The hole leaves the supercell charged. The screening part includes a correction of +0.50 eV for its periodic images, with the electrons' permittivity of 4.7 to 5.3 that our DFT code gives in r²SCAN.", "Counted from the valence band's top, as the known error's measurements of such crystals are too, a shift tells as much of that top as of the atom's charge. Counted from the Fermi level, as most spectra are, the line would lie higher by up to that top's real distance from the conduction band. The top is r²SCAN's, whose error differs between kinds of state, so a small shift between two crystals with unlike tops may be the functional's.", "A positive shift is a higher binding energy than the reference's. The initial-state part is from the level's depth in the ground state, and the screening part is positive where the hole is screened less well than in the reference. Satellites, vibrations and surfaces are left out.", "The level's depth is from the crystal's own cell, and the screening part from two runs of the supercell with the same settings, with the hole and without. There the hole's atom is a species of its own, and the others may have softer PAW files.", "The reference was calculated at its measured structure.", "The remaining notes are on the crystal's structure and ground state.", "The gap in r²SCAN is typically 20 to 30% too narrow, by our tests."], "structure": {"origin_choice": 2, "cell": {"a": 3.601, "c": 5.228}, "sites": [["Zr", "2a", 0.75, 0.25, 0.75], ["O", "4d", 0.25, 0.25, 0.0532]], "relaxed_in": "r²SCAN", "starting_structure": "a calculated one from the Materials Project"}, "values": {"binding_energy_from_the_valence_band_top_eV": 179.5, "binding_energy_shift_eV": 0.7, "initial_state_part_eV": -1.37, "screening_part_eV": 2.07, "counted_from": "the valence band's top", "reference_counted_from": "the Fermi level"}, "ground_state": {"method": "r²SCAN", "program": "our DFT code", "energy_above_hull_meV_per_atom": 27, "magnetic_order": "none"}, "notes_on_the_results": {"notes": ["The remaining notes are on the crystal's structure and ground state.", "The crystal lies 27 meV per atom above another structure of this formula, a measured one (COD 2300296) in space group P2_1/c."]}, "run_times": {"this_property": ["Our DFT code, r²SCAN DFPT permittivity and Born charges with their ground state (6 atoms, 150 k-points, further k-points of its own for the field's response): 7 s on 4 vCPUs (AMD EPYC).", "pydefect, image-charge correction: 2 s on 4 vCPUs (AMD EPYC).", "Its runs, timed or not, include those on its reference."]}}